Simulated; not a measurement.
{"formula": "Nb2C", "space_group": "Pnma", "property": "relaxed structure and ground state", "method": {"name": "RPBE", "program": "dft", "in_general": "The crystal is relaxed with density functional theory in a plane-wave PAW code, using RPBE, a GGA functional, with spin. DFT starts from a learned potential's guess (PET-MAD or PET-OMat) where that lies near the starting structure, and from the starting structure too where the guess goes far. A few collinear magnetic orders are tried wherever a moment survives, and the relaxation keeps the starting symmetry unless such an order lowers it. All this is at 0 K, for perfectly ordered crystals, without zero-point energy, spin–orbit coupling, a Hubbard U or long-range dispersion forces.", "caveats": ["This is the form with its C ordered in Pnma. Other orderings have been reported."]}, "structure": {"cell": {"a": 11.012, "b": 3.115, "c": 5.012}, "sites": [["Nb", "4c", 0.0453, 0.25, 0.2449], ["Nb", "4c", 0.2037, 0.25, 0.7373], ["C", "4c", 0.3752, 0.25, 0.4917]], "relaxed_in": "RPBE", "starting_structure": "a calculated one from the Materials Project", "before_relaxation": {"space_group": "Pnma", "cell": {"a": 11.036, "b": 3.106, "c": 4.992}, "sites": [["Nb", "4c", 0.0463, 0.25, 0.2464], ["Nb", "4c", 0.203, 0.25, 0.7335], ["C", "4c", 0.3755, 0.25, 0.4896]]}}, "values": {"volume_Å3_per_atom": 14.32, "density_g_per_cm3": 7.64, "formation_energy_eV_per_atom": -0.498, "band_gap_eV": 0.0, "magnetic_order": "none"}, "notes_on_the_results": {"notes": ["Relaxed Nb₂C: space group Pnma, 12 atoms in the primitive cell, 14.32 Å³ per atom, 7.64 g/cm³", "Neighbours: Nb1 has 3 C (2 at 2.19 and 1 at 2.22 Å) and 12 Nb at 3.02 to 3.17 Å. Nb2 has 3 C (2 at 2.19 and 1 at 2.25 Å) and 12 Nb at 3.02 to 3.17 Å. C has 6 Nb (4 at 2.19, 1 at 2.22 and 1 at 2.25 Å) [CNb₆ octahedron].", "Formation energy: −0.498 eV per atom, from bcc Nb (space group Im-3m) and graphite (space group P6_3/mmc).", "Magnetism: no moments. No lower state came from starting with parallel spins.", "Band gap (RPBE): none, as the valence and conduction bands overlap, by at least 0.60 eV. The density of states at the Fermi level, averaged over about 0.1 eV, is 0.26 per eV per atom."]}, "run_times": {"this_calculation": ["RPBE single point, 5 runs (12 atoms): from 11 s (216 k-points, light settings) to 19 s (64 k-points, spin-polarised) on 4 vCPUs (Intel Xeon), summing to 77 s.", "RPBE relaxation (12 atoms, 240 k-points, 5 steps): 11 s on 16 vCPUs (Intel Xeon).", "RPBE single point with band energies, 2 runs (12 atoms, 264 k-points): 6 s (bands at 246 k-points) and 21 s (bands at 751 k-points) on 16 vCPUs.", "RPBE single point with band energies, 2 runs (12 atoms, 264 k-points): 16 s (bands at 40 k-points) and 20 s (bands at 62 k-points) on 4 vCPUs (Intel Xeon).", "Together these used 18 vCPU-minutes."]}}